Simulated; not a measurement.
{"title": "HCl turning NH₂ into NH₃, on AlN(10-10), with one NH₂ on each top Al and one H on each top N (after 1 HCl)", "sort": "an anion's removal by an acid", "process": "chemical etching, by neutral molecules or atoms in a vacuum, with no ions, light or solvent", "equation": "*Al + *NH₂ + HCl(g) → *Al–Cl + NH₃(g)", "notation": "A star marks an atom that is bound to the rest of the solid, a dot a dangling bond, and (g) one molecule or atom in the gas. A cation is written with every halogen that touches it, shared ones included, and without its other anions, so that isn't its valence.", "surface": "AlN(10-10), with one NH₂ on each top Al and one H on each top N. The surface had already been through *Al + *NH + HCl(g) → *Al–Cl + *NH–H. Each earlier step gave the lowest such product that a search found, whatever its barrier.", "molecules": ["HCl, hydrogen chloride"], "series": [{"series": "A molecule parts over two of the surface's atoms (the etchant: HCl; the proton's relay: none; the earlier steps: 1 × HCl on one anion; the atoms to which its halves are drawn: a cation and NH₂)", "what_changes": "the surface and its site", "here": "AlN(10-10), with one NH₂ on each top Al and one H on each top N; Al and NH₂"}, {"series": "A molecule parts over two of the surface's atoms (the etchant: HX; the proton's relay: none; the surface: AlN(10-10), with one NH₂ on each top Al and one H on each top N; the earlier steps: 1 × HX on one N; the atoms to which its halves are drawn: Al and NH₂)", "what_changes": "the halogen X", "here": "Cl"}], "method": {"slab": "The slab was cut from the bulk crystal, with 4 bilayers and the same ending on its back. That and the lowest 2 bilayers are held. The best arrangements from annealing with the learned potential PET-MAD-S were at most 0.01 eV lower in DFT. For this record DFT relaxed all but the 72 held atoms of the slab's 146 (Al₄₈N₆₀H₃₇Cl), in a periodic cell of 10.56 by 9.95 Å at 118° (0.93 nm²) that is 30 Å high. The cell's sides and the held atoms' places were set beforehand, with our DFT code, another plane-wave PAW code.", "dft": "Plane-wave PAW DFT in VASP 6.6.1, with a cutoff of 500 eV, the Γ point alone, Gaussian smearing of 0.01 eV and a dipole correction. Each gas is one molecule in a box, at the same cutoff. The PAW datasets are VASP's Al, Cl_h, H_GW and N_GW_new, whose projectors are applied in real space on slabs. Structures were converged on r²SCAN+rVV10's own forces, to 0.03 eV/Å unless a doubt says otherwise, by our optimiser, in which a learned potential only chooses the next point. A few later relaxations took BFGS steps instead. Each energy is then a single point from a fresh start, with its total moment held at a whole number. Where a closed shell on a slab had orbitals that polarise easily, or a narrow gap, a start with opposed moments was tried too, and a triplet if that won, if the gap was narrow or, in r²SCAN+rVV10, if one atom had filled and empty levels close together. A molecule with a small gap was tried at other total moments. Other methods began from r²SCAN+rVV10's moments, and on a slab kept an open shell's total. The lowest state is given, and that search can miss a lower one. The values in HSE06-D3(BJ), rev-vdW-DF2 and RPBE are such single points on r²SCAN+rVV10's structures, and not those methods' own minima or saddles. RPBE has no dispersion term, so can put a state that dispersion binds, as it does a large adsorbed molecule, far too high. The values on a finer k-mesh are single points on the same structures. Short launches in RPBE start each run, seed its spins, and print the charges of r²SCAN+rVV10's orbitals, which they then hold still. Their energies and forces, of which VASP can warn, aren't used. HSE06's exact exchange is on VASP's coarser grid (PRECFOCK = Fast), which by an estimate puts about 1% of such cases off by 0.02 to 0.05 eV, or over 10% of a small value.", "search": "Paths were searched with the potential PET-MAD (PET-MAD-S 1.6, learned from r²SCAN without spin), with D3(BJ) added. From 6 choices of reacting atoms it relaxed 178 poses with the bonds half made, tried to climb from 26 of them to saddles, and drove the bonds from 42 other starts, and found 1 path. The choices were of these sorts: over two atoms that aren't bonded; over two bonded atoms. One of the lowest paths was then tried in DFT. A lower path, or another reaction altogether, may exist. Any barrier between the gas and the path's start wasn't searched for in DFT. Beside those counts, a second search from 32 new starts, with another learned potential, offered DFT no further path. The lowest product was also sought by a second search, from new starts. DFT also relaxed another form of the surface before the step, which was built with the same rearrangement as in one of the step's products.", "zero_point_terms": "They are harmonic, from the vibrations of 16 atoms at and around the reacting bonds, with all the others held. DFT's are from central differences of 0.03 Å, which soften the turning of an X–H, so that a free H₂'s or HF's reads up to about 200i cm⁻¹. "}, "known_errors": ["This sort of step hasn't been checked against measurements. Where 17 saddles from the same search were set against experiments, mostly for small molecules on silicon and metals, r²SCAN+rVV10's energy from the gas was off by 0.38 eV on average (70% of their mean size), and too low in 16. These checks, and any counts of repeated searches, are from calculations in our DFT code, another code. The quickest 26 of 28 steps that were searched afresh in both codes had the same sort of outcome, though in one a search found only a part of the path. Their r²SCAN+rVV10 barriers and other energies differed by a mean 0.018 eV (under 2%), and by at most 0.05 eV but for two reaction energies (0.13 and 0.28 eV), whose searches probably found different products. The other 2 weren't compared.", "In a random 44 steps with a whole barrier, a harder search from another seed moved that by a mean 0.04 eV (3%), and lowered no highest saddle by over 0.05 eV, but in two it found only a barrier 0.3 or 0.5 eV (5 or 48%) higher. Of eight with a partial or stray path, it lowered one by 1.05 eV (75% of those barriers' mean). Of 11 with no barrier, it gave a saddle in one. ", "Energies are electronic ones, extrapolated to no smearing, with no zero-point, thermal or entropy terms and no spin–orbit coupling. They hold for this slab and coverage, and the slab's size wasn't varied for this case.", "A surface that earlier steps prepared may not be in its lowest form. "], "doubts": ["Some of these results are doubtful; see the notes after them."], "reacting_bonds": {"mechanism_searched": "The molecule's Cl goes to Al. Its H goes to NH₂, which leaves as NH₃.", "site_and_mechanism": "over two atoms that aren't bonded", "bonds_to_form": ["Al86–Cl147", "N91–H148"], "bonds_to_break": ["Cl147–H148"], "bonds_free_to_break_or_stay": ["N91–Al74", "N91–Al76"]}, "outcome": "No saddle was found. The path rose to a shallow minimum 3.01 eV above its start. So as far as it was followed, the step needs only the rise to the path's end. The rest of the way to the gas wasn't calculated. Once what leaves is taken away, Cl145 moves by 2.3 Å and bonds to Al76 and Al74. No path with both motions was calculated, and one may rise higher. The last earlier step costs about 1 eV or more in r²SCAN+rVV10, and the values here include the relief of any strain that it left.", "values": [{"quantity": "rise with no saddle", "definition": "The energy of the path's end less that of the path's start. r²SCAN+rVV10 found no saddle on the way. The other methods didn't test for one.", "eV": {"r²SCAN+rVV10": 3.01, "HSE06-D3(BJ)": 3.02, "rev-vdW-DF2": 2.91, "RPBE": 3.47, "r²SCAN+rVV10 on a finer k-mesh": 2.99}, "agreement": "The slab's 3 methods with dispersion span 0.11 eV, or 4% of r²SCAN+rVV10's value.", "zero_point_term_to_add_eV": {"r²SCAN+rVV10": -0.04}}, {"quantity": "adsorption energy", "definition": "The energy of the path's start less that of the reactants apart. It's negative where the gas binds, before it reacts. Only places near the reacting sites were searched.", "eV": {"r²SCAN+rVV10": -0.34, "HSE06-D3(BJ)": -0.35, "rev-vdW-DF2": -0.31, "RPBE": -0.01, "r²SCAN+rVV10 on a finer k-mesh": -0.34}, "agreement": "The slab's 3 methods with dispersion agree on the sign, and span 0.04 eV, or 12% of r²SCAN+rVV10's value.", "zero_point_term_to_add_eV": {"r²SCAN+rVV10": 0.03}}, {"quantity": "reaction energy"}, {"quantity": "reaction energy to the lowest product found"}, {"quantity": "reaction energy before anything leaves"}, {"quantity": "desorption energy of what leaves", "definition": "The energy of the products apart less that of the path's end. It includes the surface's relaxation afterwards, and no barrier to it was searched for. In r²SCAN+rVV10 its surface after the step lies 0.91 eV above the lowest product found, so a better way to the gas may need up to that much less.", "eV": {"r²SCAN+rVV10": -1.95, "HSE06-D3(BJ)": -2.02, "rev-vdW-DF2": -1.93, "RPBE": -2.69, "r²SCAN+rVV10 on a finer k-mesh": -1.93}, "agreement": "The slab's 3 methods with dispersion agree on the sign, and span 0.09 eV, or 5% of r²SCAN+rVV10's value. RPBE, without dispersion, has the same sign as r²SCAN+rVV10.", "zero_point_term_to_add_eV": {"r²SCAN+rVV10": 0.0}}, {"quantity": "reaction energy, from a lower form of the surface"}], "states": {"about": "All of these are r²SCAN+rVV10's, unless a key names another method. An atom's number is its place in the cell, and a bonded neighbour is any atom within about 1.3 times the sum of the covalent radii, which at a saddle can be a mere contact. Energies count from the surface before the step, with any arriving gas far away. Stiff vibrations are the harmonic ones above 1300 cm⁻¹, of the atoms around the reacting bonds alone. A slab's gap and edges are those of the whole thin slab at its k-points, surface states and underside included, so they aren't the material's own. Where a molecule has no bound empty level, its LUMO is a state of its box. The dipole is the whole cell's, and is positive where its positive end is on top. Bader's charges are from VASP's smooth valence density, in basins that critic2 found, and in tests lay up to 0.23 e from those of our DFT code (about 6% of Si's, and 10% of H's). ", "in_order": [{"state": "the surface before the step", "is": "a minimum", "lengths_Å": {"N91–Al74": 1.85, "N91–Al76": 1.87}, "stiff_vibrations_per_cm": [1564, 3298, 3397], "bonded_neighbours_Å": {"Al74": "N80 1.84, N91 1.85, N96 1.85, N67 1.86", "Al76": "N82 1.84, N69 1.86, N93 1.86, N91 1.87", "Al86": "N100 1.81, N92 1.87, N82 1.89, N80 1.90", "N91": "H146 1.02, H115 1.02, Al74 1.85, Al76 1.87"}, "bader_charges_e": {"Al74": 2.41, "Al76": 2.41, "Al86": 2.42, "N91": -1.78}, "gap_eV": {"r²SCAN+rVV10": 3.9, "HSE06-D3(BJ)": 4.63}, "band_edges_from_the_vacuum_eV": {"r²SCAN+rVV10": {"highest_filled": -5.57, "lowest_empty": -1.67}, "HSE06-D3(BJ)": {"highest_filled": -6.24, "lowest_empty": -1.6}}, "dipole_e_Å": -0.3}, {"state": "the arriving gas", "is": "a molecule of HCl", "lengths_Å": {"Cl147–H148": 1.28}, "stiff_vibrations_per_cm": [2979], "bonded_neighbours_Å": {"Cl147": "H148 1.28", "H148": "Cl147 1.28"}, "bader_charges_e": {"Cl147": -0.3, "H148": 0.3}, "homo_lumo_gap_eV": {"r²SCAN+rVV10": 7.79, "HSE06-D3(BJ)": 8.3}}, {"state": "the path's start", "is": "a minimum", "energy_eV": -0.34, "lengths_Å": {"Al86–Cl147": 5.52, "N91–H148": 3.84, "Cl147–H148": 1.3, "N91–Al74": 1.85, "N91–Al76": 1.87}, "stiff_vibrations_per_cm": [1528, 2629, 3315, 3428], "bonded_neighbours_Å": {"Al74": "N80 1.84, N91 1.85, N67 1.86, N96 1.86", "Al76": "N82 1.84, N69 1.86, N93 1.86, N91 1.87", "Al86": "N100 1.81, N92 1.88, N82 1.89, N80 1.90", "N91": "H146 1.02, H115 1.02, Al74 1.85, Al76 1.87", "Cl147": "H148 1.30", "H148": "Cl147 1.30"}, "bader_charges_e": {"Al74": 2.41, "Al76": 2.41, "Al86": 2.42, "N91": -1.78, "Cl147": -0.39, "H148": 0.35, "sum over the atoms from the gas": -0.04}, "gap_eV": {"r²SCAN+rVV10": 3.87, "HSE06-D3(BJ)": 4.6}, "dipole_e_Å": -0.51}, {"state": "the path's end", "is": "a minimum", "energy_eV": 2.67, "lengths_Å": {"Al86–Cl147": 2.49, "N91–H148": 1.11, "Cl147–H148": 1.74, "N91–Al74": 1.99, "N91–Al76": 1.95}, "stiff_vibrations_per_cm": [1339, 1607, 1644, 2243, 2907], "bonded_neighbours_Å": {"Al74": "N80 1.83, N96 1.84, N67 1.84, N91 1.99", "Al76": "N82 1.82, N69 1.84, N93 1.85, N91 1.95", "Al86": "N82 1.90, N100 1.94, N92 1.94, N80 1.99, Cl147 2.49", "N91": "H146 1.05, H148 1.11, H115 1.15, Al76 1.95, Al74 1.99", "Cl147": "Al86 2.49", "H148": "N91 1.11"}, "bader_charges_e": {"Al74": 2.4, "Al76": 2.41, "Al86": 2.42, "N91": -1.75, "Cl147": -0.74, "H148": 0.49}, "gap_eV": {"r²SCAN+rVV10": 3.69, "HSE06-D3(BJ)": 4.42}, "dipole_e_Å": -0.34, "other_bonds_since_the_reactants": "Al88–N100 and H115–Cl145 formed"}, {"state": "the surface after the step", "is": "a minimum", "lengths_Å": {"Al86–Cl147": 2.31}, "bonded_neighbours_Å": {"Al74": "N96 1.83, N80 1.83, N67 1.86, Cl145 2.31", "Al76": "N82 1.82, N93 1.82, N69 1.84, Cl145 2.28", "Al86": "N82 1.94, N92 1.96, N100 1.99, N80 2.06, Cl147 2.31", "Cl147": "Al86 2.31"}, "bader_charges_e": {"Al74": 2.39, "Al76": 2.39, "Al86": 2.43, "Cl147": -0.82}, "gap_eV": {"r²SCAN+rVV10": 3.77, "HSE06-D3(BJ)": 4.51}, "band_edges_from_the_vacuum_eV": {"r²SCAN+rVV10": {"highest_filled": -5.57, "lowest_empty": -1.81}, "HSE06-D3(BJ)": {"highest_filled": -6.24, "lowest_empty": -1.74}}, "dipole_e_Å": -0.37, "other_bonds_since_the_reactants": "Al74–Cl145, Al76–Cl145 and Al88–N100 formed"}, {"state": "the leaving gas", "is": "a molecule of NH₃", "lengths_Å": {"N91–H148": 1.01}, "stiff_vibrations_per_cm": [1662, 1665, 3449, 3570, 3573], "bonded_neighbours_Å": {"N91": "H148 1.01, H146 1.01, H115 1.01", "H148": "N91 1.01"}, "bader_charges_e": {"N91": -1.23, "H148": 0.41}, "homo_lumo_gap_eV": {"r²SCAN+rVV10": 6.2, "HSE06-D3(BJ)": 6.76}}]}, "structures": {"about": "Positions in Å of the reacting groups and the atoms that hold them, with the vacuum along +z. The minima and saddles are r²SCAN+rVV10's. The slab is periodic in its plane, so two bonded atoms may be printed a cell apart.", "the path's start": "N67 10.83 -0.54 14.78; N69 13.59 0.93 14.79; Al74 10.41 0.06 16.49; Al76 13.33 1.57 16.52; N80 9.60 1.71 16.56; N82 12.43 3.19 16.56; Al86 10.80 2.88 17.45; N91 12.08 0.38 17.22; N92 9.92 4.54 17.29; N93 14.95 1.64 17.43; N96 9.46 -1.25 17.40; N100 11.16 2.42 19.17; H115 12.03 0.48 18.24; Cl145 13.33 -0.43 19.67; H146 12.53 -0.51 17.01; Cl147 10.49 -0.62 21.71; H148 11.51 -0.56 20.90", "the path's end": "N67 10.82 -0.51 14.80; N69 13.58 0.91 14.77; Al74 10.36 0.12 16.47; Al76 13.34 1.53 16.49; N80 9.63 1.78 16.66; N82 12.41 3.10 16.60; Al86 10.84 3.01 17.66; N91 12.16 0.22 17.32; N92 9.83 4.62 17.27; N93 14.96 1.58 17.38; N96 9.48 -1.21 17.39; N100 11.75 4.03 19.05; H115 12.88 0.11 18.21; Cl145 13.55 -0.43 19.62; H146 12.18 -0.79 17.02; Cl147 10.85 1.36 19.52; H148 11.49 0.45 18.18"}, "notes_on_the_results": {"doubts": ["What leaves is still bonded at the path's end (Al74–N91), yet its leaving costs little or nothing. The surface's rearrangement afterwards probably hides that cost, so the desorption energy and the largest rise may be far too low."]}, "run_times": ["search for the lowest product with the learned potential PET-MAD and D3(BJ), 2 runs (146 to 148 atoms): 270 to 833 s each on 16 vCPUs (AMD EPYC, Intel Xeon).", "r²SCAN+rVV10 relaxation in VASP, with the learned potential PET-MAD choosing the steps, 13 runs (144 to 148 atoms): 214 to 849 s each on 32 vCPUs (AMD EPYC, Intel Xeon).", "r²SCAN+rVV10 single point in VASP, after a rough start in RPBE, 22 runs (144 to 148 atoms): 186 to 451 s each on 32 vCPUs (AMD EPYC, Intel Xeon).", "r²SCAN+rVV10 relaxation of a molecule in VASP, with the learned potential PET-MAD choosing the steps, 3 runs (2 to 4 atoms): 57 to 115 s each on 8 vCPUs (AMD EPYC, Intel Xeon).", "r²SCAN+rVV10 single point of a molecule in VASP, after a rough start in RPBE, 5 runs (2 to 4 atoms): 30 to 119 s each on 8 vCPUs (AMD EPYC, Intel Xeon).", "relaxations with the learned potential PET-MAD and D3(BJ), 2 runs (144 to 146 atoms): 372 to 644 s each on 8 vCPUs (AMD EPYC, Intel Xeon).", "search for the step's paths with the learned potential PET-MAD and D3(BJ) (148 atoms): 13,420 s on 16 vCPUs (AMD EPYC).", "starts for a second search with the learned potential PET-MAD and D3(BJ) (148 atoms): 462 s on 8 vCPUs (AMD EPYC).", "searches for saddles and their ends with a learned potential, and not DFT (148 atoms): 271 s on one shared H100.", "r²SCAN+rVV10 search for saddles and their ends in VASP, with the learned potential PET-MAD choosing the steps (148 atoms): 3,289 s on 32 vCPUs (AMD EPYC).", "first guesses at the step's saddles with the learned potential PET-MAD and D3(BJ) (148 atoms): 653 s on 16 vCPUs (AMD EPYC).", "relaxations with a learned potential, and not DFT (144 atoms): 70 s on one shared H100.", "checks of the proposed structures with the learned potential PET-MAD and D3(BJ) (148 atoms): 70 s on 8 vCPUs (AMD EPYC).", "rev-vdW-DF2 single point in VASP, after a rough start in RPBE, 6 runs (144 to 148 atoms): 147 to 223 s each on 16 vCPUs (AMD EPYC, Intel Xeon).", "RPBE single point in VASP, after a rough start in RPBE, 6 runs (144 to 148 atoms): 105 to 204 s each on 16 vCPUs (AMD EPYC, Intel Xeon).", "HSE06-D3(BJ) single point in VASP, after a rough start in RPBE, 6 runs (144 to 148 atoms): 250 to 483 s each on 32 vCPUs (AMD EPYC, Intel Xeon).", "rev-vdW-DF2 single point of a molecule in VASP, after a rough start in RPBE, 2 runs (2 to 4 atoms): 31 to 48 s each on 8 vCPUs (AMD EPYC, Intel Xeon).", "RPBE single point of a molecule in VASP, after a rough start in RPBE, 2 runs (2 to 4 atoms): 15 to 26 s each on 8 vCPUs (AMD EPYC, Intel Xeon).", "HSE06-D3(BJ) single point of a molecule in VASP, after a rough start in RPBE, 2 runs (2 to 4 atoms): 23 to 37 s each on 8 vCPUs (AMD EPYC, Intel Xeon).", "r²SCAN+rVV10 force constants by finite differences in VASP, 4 runs (144 to 148 atoms): 4,133 to 7,480 s each on 32 vCPUs (AMD EPYC, Intel Xeon).", "r²SCAN+rVV10 force constants by finite differences in VASP, 2 runs (2 to 4 atoms): 359 to 539 s each on 8 vCPUs (AMD EPYC, Intel Xeon).", "r²SCAN+rVV10 relaxation in VASP, by BFGS steps (146 atoms): 755 s on 32 vCPUs (Intel Xeon)."]}